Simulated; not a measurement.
{"formula": "Mg8NiPt2", "space_group": "C2/m", "property": "optical response and colour of a metal", "method": {"name": "r²SCAN", "program": "dft", "known_error": "In our tests on 21 metals, its reflectance near 633 nm missed the measured one by 4 percentage points in the median, but by 19 to 28 in copper, TiN and AuAl₂, and in an earlier test by 38 in VN."}, "notes": ["The spectrum is that of independent particles, without local fields or spin–orbit coupling. The free electrons' damping isn't calculated, but taken as 0.1 eV. The transitions between bands are smeared by 0.1 eV, and their lifetimes, which would smooth peaks and dips, are left out.", "A reflectance is a flat surface's at normal incidence, and the colour is that of its mirror reflection in daylight. They and ε are means over polarisations. The film is free-standing and has that mean ε, and the sunlight is AM1.5G. The sphere is far smaller than the wavelength, and a value for a range is a mean over photon energy.", "The lowest plasmon is taken as the first energy at which ε₁ rises through zero with an ε₂ under 2, or under 5 if that zero is sharp. The strongest peak of energy loss can lie far higher. Over 8 eV ε₁ often grazes zero, so the plasmon can be many eV wide, and another zero could have counted. Its energy hasn't been tested against measurement."], "values": {"unscreened_plasma_energy_of_free_electrons_eV": 5.62, "least_unscreened_plasma_energy_over_polarisations_eV": 4.93, "polarisation_of_plasmon_and_onset": "in the direction in which the crystal conducts best", "lowest_plasmon_eV": 12.49, "interband_onset_eV": null, "reflectance_percent": {"450 nm": 69, "550 nm": 71, "633 nm": 71, "650 nm": 71}, "permittivity_at_633_nm": {"ε1": -15, "ε2": 18}, "interband_ε2": {"0.5 eV": 94, "0.75 eV": 49, "1 eV": 36, "1.25 eV": 27, "1.5 eV": 19, "2 eV": 17, "3 eV": 6.3, "5 eV": 3.2}, "plasmonic_quality_−ε1/ε2_at_633_nm": 0.81, "colour_CIELAB": {"L*": 88, "a*": -1, "b*": 2, "C*": 2}, "sunlight_absorbed_by_an_opaque_piece_percent": 26, "daylight_through_a_10_nm_film_percent": 26, "width_of_hyperbolic_range_eV": 0.0, "absorption_of_a_small_sphere_in_water_um2_per_um3": {"400 to 700 nm": 19, "700 to 1350 nm": 3.8}, "mean_interband_ε2_from_800_to_2500_nm": 40}, "structure": {"cell": {"a": 15.135, "b": 4.471, "c": 6.298, "beta": 110.92}, "sites": [["Mg", "4i", 0.1033, 0, 0.4381], ["Mg", "4i", 0.1622, 0, 0.9374], ["Mg", "4i", 0.3071, 0, 0.7262], ["Mg", "4i", 0.4779, 0, 0.2216], ["Ni", "2a", 0, 0, 0], ["Pt", "4i", 0.318, 0, 0.3138]], "relaxed_in": "r²SCAN", "starting_structure": "a calculated one from the Alexandria database"}, "ground_state": {"method": "r²SCAN", "program": "dft", "energy_above_hull_meV_per_atom": 59, "magnetic_order": "none"}, "notes_on_the_results": {"notes": ["The free electrons' plasma energy is 5.62 eV (6.0 along b, 5.8 at 10° from c and 4.9 at 31° from a). The plasmon is given for light polarised in the direction in which the crystal conducts best. With the transitions between bands, the lowest plasmon lies at 12.49 eV, where that polarisation's ε₁ rises through zero and ε₂, with the free electrons' part, is 0.79.", "For light polarised in the direction in which the crystal conducts best, the ε₂ of the transitions between bands is already over 1 at 0.3 eV, the lowest energy that is looked at, so no onset is given. A clear window, in which it stays under 1 just above the plasmon, is looked for only where the plasmon lies under 5 eV.", "The absorption of a small sphere of it in water has no strong, clear peak between 0.5 and 5 eV, but rises to 163 μm² per μm³ by 5 eV. The sphere's plasmon needs ε₁ near −3.5 and a small ε₂."]}, "run_times": {"this_property": ["r²SCAN single point with independent-particle optics (11 atoms, 320 k-points, 80-point k-mesh for the optics, 143 bands, k·p interpolation between the k-points): 30 s on 16 vCPUs (AMD EPYC)."]}}